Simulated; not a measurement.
{"formula": "Cr3C2", "space_group": "Pnma", "property": "surface energy and work function", "of": {"face": "(1 0 1)", "termination": "C, with Cr at 0.77 Å, Cr at 0.85 Å and CrC at 1.51 Å beneath it as cut"}, "method": {"name": "r²SCAN on a slab", "program": "dft", "known_error": "In our r²SCAN tests on four faces of Fe and Ni, work functions were 0.25 to 1.0 eV too low, and Fe's mean surface energy matched measurement; other magnets' are untested."}, "notes": ["The slab was started in the crystal's magnetic order, and no other was tried at the face.", "The surface stress is rough: in our test on one face of a metal, it went from 0.8 to 1.9 N/m with the mesh and the thickness.", "The moments are sizes, for each element's outermost atoms, however deep those lie. Each is within a sphere whose radius is about 0.4 of its atom's shortest bond, so a change in that bond at the face changes the value by that alone.", "The cut isn't flat, but goes round some atoms.", "The cut breaks 33.6 Cr–C (2.05 to 2.30 Å) and 33.6 Cr–Cr (2.51 to 2.82 Å) bonds per nm², for the two new faces together.", "The slab is bare and stoichiometric. A learned potential (PET-OMat) chose its cut and starting positions, from which r²SCAN relaxed it. A reconstruction may have been missed, and no other thickness was tried.", "The remaining notes are on the crystal's structure and ground state.", "r²SCAN can give a metal moments that are too large, or that the real one lacks, and can choose the wrong order."], "caution": "The crystal's structure or ground state is in some doubt; see the notes after the results.", "structure": {"cell": {"a": 5.543, "b": 2.795, "c": 11.504}, "sites": [["Cr", "4c", 0.0233, 0.25, 0.0971], ["Cr", "4c", 0.181, 0.25, 0.7269], ["Cr", "4c", 0.3674, 0.25, 0.9303], ["C", "4c", 0.0982, 0.25, 0.294], ["C", "4c", 0.2338, 0.25, 0.5461]], "relaxed_in": "r²SCAN", "starting_structure": "a measured one from the Crystallography Open Database", "slab": {"atoms": 60, "thickness_A": 15.0, "surface_cell": {"a": 2.8, "b": 12.77, "gamma": 90.0}}}, "values": {"surface_energy_J_per_m2": 2.34, "work_function_eV": 4.23, "tensile_surface_stress_averaged_over_directions_N_per_m": 0.7, "outer_atoms_move_out_from_slab_middle_A": {"C": -0.46}, "moment_within_spheres_of_topmost_atoms_μB": {"Cr": 1.55}, "their_moment_within_spheres_in_the_crystal_μB": {"Cr": 0.7}}, "ground_state": {"method": "r²SCAN", "program": "dft", "energy_above_hull_meV_per_atom": 0, "magnetic_order": "antiferromagnetic"}, "notes_on_the_results": {"notes": ["The remaining notes are on the crystal's structure and ground state.", "Learned potentials relaxed some other structures of this formula and put them higher, and DFT didn't calculate them, so one may still be lower."]}, "run_times": {"this_property": ["The learned potential PET-OMat, first guess at the structure, which DFT may not use (20 atoms): 9 s on 4 vCPUs (Intel Xeon).", "The learned potential PET-OMat, screening and relaxations of candidate slabs, 4 runs: from 45 s (at most 96 atoms, 1 face) to 2.3 min (at most 140 atoms, 6 faces) on 16 vCPUs (Intel Xeon), summing to 6.5 min.", "r²SCAN relaxation in a fixed cell, 2 runs (spin-polarised, cell with vacuum): 14 min (20 atoms, 91 k-points, 12 steps) and 42 min (60 atoms, 39 k-points, 8 steps) on 16 vCPUs.", "r²SCAN relaxation in a fixed cell (40 atoms, 52 k-points, spin-polarised, cell with vacuum, 14 steps): 1.8 h on 32 vCPUs (AMD EPYC).", "r²SCAN single point, 6 runs (spin-polarised): from 3.4 min (20 atoms, 1,200 k-points) to 29 min (60 atoms, 100 k-points, cell with vacuum) on 16 vCPUs, summing to 67 min.", "r²SCAN relaxation in a fixed cell, with its SCF unconverged (40 atoms, 52 k-points, spin-polarised, cell with vacuum): 12 min on 16 vCPUs (AMD EPYC).", "Together these used 94 vCPU-hours.", "These runs were for 3 cuts of its faces together."]}}